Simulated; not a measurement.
{"formula": "Tl2ReCl2F4", "space_group": "C2/m", "property": "magnetic ground state among collinear orders", "method": {"name": "r²SCAN+rVV10", "program": "dft", "known_error": "On insulators without a U in our tests, it told rightly whether a magnet has a net moment or is an antiferromagnet in 124 of 135, missed measured ordered moments by 0.4 μB on average, and gave an order to 9 of 22 that really have none. Its competing phases and elements may have used any of our builds. Put on one zero, their energies agreed within 0.13 meV per atom in nine of ten, but about one magnetic run in fifty ended in another state."}, "notes": ["The moments are spins alone, and a site's is that within a sphere whose radius is about 0.4 of its atom's shortest bond. That holds only a third to three quarters of a 4d or 5d ion's spin.", "The values with spin–orbit coupling rest on a further run, with no atom moved and the spins started along c. All the others leave it out.", "Without a U, the gap in r²SCAN+rVV10 of a compound with moments on an open d shell can be several times too narrow.", "With spin–orbit coupling a gap in r²SCAN+rVV10 is usually too narrow, so it needn't be nearer the real one than the gap without.", "The magnetic orders were compared without spin–orbit coupling, which is strong on Re, and can change which is lowest."], "caution": "Some of these results are doubtful; see the notes after them.", "values": {"magnetic_order": "antiferromagnetic", "kind_of_order_is_decided_in_this_method": true, "net_moment_μB_per_formula_unit": 0.0, "site_moments_μB": {"Re": [1.41, -1.41], "Cl": [0.03, -0.03], "F": [0.08, -0.08]}, "with_spin_orbit": {"sizes_of_spin_moments_μB": {"Re": 1.38}}, "without_it_on_the_same_k_points": {"sizes_of_spin_moments_μB": {"Re": 1.41}}, "list_of_orders": [{"order": "the ground state's order (spins opposed in all of the Re–Re pairs at 5.00 Å, none at 6.28 Å and all at 6.46 Å)", "energy_meV_per_magnetic_atom": -3.0}, {"order": "spins opposed in none of the Re–Re pairs at 5.00 Å, none at 6.28 Å and all at 6.46 Å", "energy_meV_per_magnetic_atom": -2.5}, {"order": "spins opposed in all of the Re–Re pairs at 5.00 Å, all at 6.28 Å and half at 6.46 Å", "energy_meV_per_magnetic_atom": -2.3}, {"order": "spins opposed in none of the Re–Re pairs at 5.00 Å, all at 6.28 Å and half at 6.46 Å", "energy_meV_per_magnetic_atom": -1.9}, {"order": "parallel spins", "energy_meV_per_magnetic_atom": 0}]}, "structure": {"cell": {"a": 11.283, "b": 6.277, "c": 4.996, "beta": 93.34}, "sites": [["Tl", "4i", 0.3627, 0, 0.3008], ["Re", "2a", 0, 0, 0], ["Cl", "4i", 0.181, 0, 0.7862], ["F", "8j", 0.0627, 0.2317, 0.2302]], "relaxed_in": "r²SCAN+rVV10", "starting_structure": "a calculated one from the Alexandria database"}, "ground_state": {"method": "r²SCAN+rVV10", "program": "dft", "energy_above_hull_meV_per_atom": 32}, "notes_on_the_results": {"notes": ["By their coarse meshes of k-points, the list's energies can be several meV off.", "The crystal's strongest bonds, judged by their lengths, formed layers before its relaxation, and now form a three-dimensional network.", "Spins are opposed in all of the Re–Re pairs at 5.00 Å and in none at 6.28 Å.", "This is the lowest state found from 11 collinear starts. The list's distances and energies, per Re, are from rougher runs with fewer k-points, on the structure relaxed from parallel spins. With the two compared states relaxed and with the full k-points, this state lies 2.9 meV per Re below parallel spins. The list leaves out further states, from −0.5 up."]}}